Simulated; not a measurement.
{"material": "amorphous SiO₂/largely crystalline HfO₂ with an oxide layer of 75% Sn and 25% Nb", "family": "dipole layers between amorphous silica and largely crystalline hafnia", "design": {"dopant": "Sn", "codopant": "Nb", "share": 25}, "added_cations_1e14_per_cm2": {"Nb": 1.81, "Sn": 5.44}, "method": "Learned potentials made this structure. NEP89 quenched the two films, and PET-MAD relaxed them, and then, with every mass set to 25 u, melted the middle of the stack at 5000 K, held it at 3200 K for 4.5 ps, cooled it to 1400 K in 9 ps and then to 100 K, and relaxed it. r²SCAN at 500 eV (PAW, Γ point, dipole correction) then relaxed it for up to 12 steps, towards 0.12 eV/Å. Atoms tagged 0 stayed where the potentials put them, and those tagged 2 moved as one body. The undoped stacks' and crystalline oxides' values were calculated beforehand in the DFT code, with the same PAW files. A threshold shift is the vacuum step of a blank, which is the same stack with a layer of HfO₂, less this stack's.", "check_against_measurements": "This method missed its check: for six elements, differences between mean shifts were 0.32 V off, where 0.25 was allowed and predicting no change gives 0.44. That supports a large change's direction, and not its size. The other quantities are unchecked. No measured shift was compared for Nb. No measured shift was compared for Sn.", "limits": "There is no silicon channel, gate metal or fixed charge, and the layer was put at the interface by hand. The potentials have no explicit long-range electrostatics. PET-MAD's energies favour large dipoles more than r²SCAN's do, so it probably exaggerates differences between layers. The slab's free faces can set its gap. The melt's height is fixed by an assumed volume for each oxide, which the added thickness mostly repeats.", "note": "This is one small glass. Its step scatters from glass to glass by 0.6 to 1.2 V, depending on the layer, so only the mean of many is a prediction. A state's shares are as the DFT code divides it among the atoms, and another division would give other shares.", "zero_of_the_shifts": "The blank only adds HfO₂ to HfO₂, which should shift nothing, yet its vacuum step lies 0.26 ± 0.05 V from that of the stack with no layer, for an unknown cause. So the zero of these shifts is unsure by about that much, and those from the blank were mostly more negative than the measured ones. This layer's mean shift is negative from the blank and positive from the stack with no layer, so the calculation doesn't show which way it moves a threshold.", "threshold_shift_of_all_cells_V": {"mean": -0.129, "standard_error": 0.076, "cells": 112, "mean_from_the_stack_with_no_layer": 0.129}, "r2SCAN": {"vacuum_step_hafnia_less_silica_eV": 0.883, "slab_gap_eV": 0.783, "highest_filled_state_shares": {"O": 0.94, "Si": 0.0, "Hf": 0.05, "Sn": 0.0, "Nb": 0.0}, "lowest_empty_state_shares": {"O": 0.56, "Si": 0.06, "Hf": 0.0, "Sn": 0.38, "Nb": 0.0}, "threshold_shift_V": -2.453, "largest_force_left_eV_per_angstrom": 0.203, "dopants": {"Nb": {"effective_coordination_number": 4.72, "oxygen_bond_angstrom": 1.914, "share_of_its_oxygens_on_Si": 0.1, "share_of_its_oxygens_on_Hf": 0.6}, "Sn": {"effective_coordination_number": 5.13, "oxygen_bond_angstrom": 2.051, "share_of_its_oxygens_on_Si": 0.41, "share_of_its_oxygens_on_Hf": 0.41}}, "Si_O_Si_bridges": 42, "oxygens_on_one_Si": 12, "O_O_bonds": 0}, "structure_from_the_learned_potentials": {"cell_angstrom": [10.5, 10.5, 29.0], "elements": "O Si Si O O Si Si O O Si O O O O O O Si Si O O O O O Si O O O O O Si O O Si Si Si O O O O O Si O Si O O Si O Si O O O O O O Si Si Si O Si O Si O O O O O Si Si Si O O O O O O O Hf O O Hf Hf O Hf O Hf O O Hf O O O Hf O O Hf O Hf O O Hf O O O O Hf O O O Hf Hf O O O Hf O Hf O Hf O O O Hf O Hf O Hf O O O Hf O O Hf O O Hf O Hf O O O Hf O O Sn O O Sn O O O Nb O O O Sn O O Sn Nb O O O Sn O O O O Sn", "tags": "0111011010010010000011001111000001011000110100110100011000110100110110001221211212112121121222211112112222122112222121112112211212111221221121221111111111111111111111111", "positions_angstrom": [[3.617, 1.126, 7.182], [10.002, 1.23, 11.633], [6.001, 9.29, 14.905], [9.217, 1.326, 10.214], [2.63, 7.328, 5.355], [7.856, 7.516, 11.324], [1.831, 0.314, 9.801], [6.095, 4.151, 5.592], [4.073, 4.166, 18.075], [1.507, 3.139, 5.978], [9.418, 0.23, 5.809], [1.2, 7.182, 9.814], [2.141, 4.634, 5.739], [0.182, 6.115, 5.801], [6.045, 2.938, 9.979], [10.441, 2.784, 5.646], [6.279, 2.517, 5.783], [1.749, 6.162, 6.131], [7.219, 9.412, 6.661], [8.988, 1.961, 7.732], [2.356, 9.25, 9.855], [9.052, 0.352, 12.602], [2.459, 2.173, 5.081], [8.832, 9.543, 6.762], [4.64, 2.58, 12.25], [4.601, 7.61, 11.286], [7.433, 9.03, 11.634], [5.396, 5.62, 12.966], [9.32, 8.074, 6.366], [2.61, 7.685, 8.451], [4.846, 8.746, 6.122], [6.202, 2.205, 7.382], [6.778, 5.261, 6.583], [7.449, 10.437, 12.464], [9.443, 6.507, 6.737], [0.79, 0.734, 8.663], [4.569, 9.769, 15.473], [1.699, 2.822, 7.573], [9.465, 6.393, 8.369], [7.808, 2.2, 5.331], [1.724, 7.408, 13.754], [6.774, 6.773, 10.333], [3.26, 8.761, 5.899], [10.19, 5.056, 10.649], [5.09, 1.649, 5.066], [9.194, 1.832, 6.107], [2.932, 1.491, 9.67], [4.76, 7.099, 12.921], [9.324, 9.931, 8.26], [6.651, 0.99, 11.552], [3.969, 6.852, 8.765], [2.619, 8.9, 7.376], [6.53, 4.688, 8.083], [9.424, 7.67, 10.631], [6.102, 2.519, 11.548], [3.077, 2.262, 8.209], [6.088, 8.315, 7.028], [6.265, 6.781, 6.538], [10.204, 6.399, 9.796], [0.83, 0.194, 11.176], [3.602, 1.123, 5.551], [3.624, 1.011, 18.124], [8.343, 5.433, 6.238], [1.749, 6.509, 7.739], [6.764, 10.354, 13.902], [7.202, 3.424, 12.311], [5.746, 3.326, 8.46], [9.677, 0.921, 8.743], [5.303, 7.374, 9.803], [5.972, 8.356, 8.661], [3.092, 10.142, 5.048], [4.138, 3.494, 8.309], [8.951, 0.558, 18.796], [0.355, 7.912, 21.928], [0.404, 9.663, 23.883], [7.052, 4.793, 15.359], [1.77, 9.661, 22.408], [9.132, 4.258, 18.291], [4.05, 9.744, 20.464], [7.018, 2.654, 22.426], [0.271, 7.754, 19.801], [5.607, 0.909, 21.938], [3.548, 9.737, 17.159], [4.256, 2.635, 20.066], [9.61, 4.406, 23.518], [0.971, 9.659, 20.146], [8.462, 9.659, 23.948], [8.01, 6.195, 18.647], [1.031, 7.252, 15.164], [8.13, 4.404, 22.14], [4.286, 6.16, 19.767], [7.018, 6.156, 22.426], [3.205, 9.659, 23.942], [8.464, 6.159, 23.948], [1.769, 2.66, 22.405], [6.755, 9.677, 20.26], [5.073, 8.166, 19.774], [6.872, 2.863, 20.187], [6.628, 1.137, 18.306], [7.022, 9.656, 22.422], [9.518, 2.64, 20.088], [4.331, 3.49, 15.208], [5.648, 2.655, 23.899], [5.603, 4.404, 21.94], [1.768, 6.161, 22.408], [2.884, 7.912, 22.124], [9.524, 6.126, 20.021], [8.133, 7.906, 22.135], [9.608, 7.908, 23.518], [0.134, 4.403, 19.781], [6.656, 7.646, 18.457], [5.604, 7.9, 21.939], [8.463, 2.654, 23.952], [9.61, 0.908, 23.517], [5.649, 6.153, 23.899], [2.881, 6.149, 18.27], [0.353, 4.41, 21.927], [5.159, 0.721, 19.795], [0.953, 1.61, 18.112], [9.123, 6.219, 16.605], [0.406, 2.661, 23.884], [10.274, 7.928, 16.588], [1.542, 2.657, 20.323], [4.352, 4.409, 23.52], [5.648, 9.657, 23.889], [5.23, 4.757, 16.444], [3.404, 8.126, 18.398], [2.887, 0.909, 22.122], [9.546, 9.839, 16.338], [4.352, 7.908, 23.52], [1.566, 6.201, 20.264], [8.079, 2.571, 16.79], [2.746, 2.714, 18.681], [2.883, 4.413, 22.124], [0.404, 6.159, 23.885], [7.41, 9.573, 18.059], [0.358, 0.914, 21.926], [4.353, 0.908, 23.519], [5.334, 9.661, 18.254], [1.55, 4.446, 18.328], [8.135, 0.907, 22.132], [5.431, 4.426, 19.813], [3.206, 2.66, 23.935], [3.206, 6.162, 23.94], [0.297, 0.89, 16.344], [5.688, 8.055, 13.836], [2.08, 4.251, 13.145], [9.091, 4.165, 16.067], [0.833, 6.625, 12.57], [3.277, 7.031, 13.568], [0.058, 2.598, 12.142], [3.374, 2.96, 13.676], [7.001, 9.035, 16.136], [9.296, 4.62, 13.971], [0.049, 2.731, 15.644], [0.228, 4.556, 12.558], [1.546, 8.935, 13.118], [6.885, 5.88, 20.342], [0.953, 8.471, 11.345], [8.057, 2.361, 18.675], [4.006, 6.234, 16.568], [1.053, 7.286, 17.962], [1.672, 9.943, 16.454], [7.278, 5.041, 13.408], [9.157, 8.189, 18.481], [2.523, 1.534, 14.146], [8.139, 6.625, 12.606], [6.546, 4.735, 18.057], [0.156, 0.967, 19.867]]}, "structure_after_r2SCAN": {"cell_angstrom": [10.5, 10.5, 29.0], "elements": "O Si Si O O Si Si O O Si O O O O O O Si Si O O O O O Si O O O O O Si O O Si Si Si O O O O O Si O Si O O Si O Si O O O O O O Si Si Si O Si O Si O O O O O Si Si Si O O O O O O O Hf O O Hf Hf O Hf O Hf O O Hf O O O Hf O O Hf O Hf O O Hf O O O O Hf O O O Hf Hf O O O Hf O Hf O Hf O O O Hf O Hf O Hf O O O Hf O O Hf O O Hf O Hf O O O Hf O O Sn O O Sn O O O Nb O O O Sn O O Sn Nb O O O Sn O O O O Sn", "tags": "0111011010010010000011001111000001011000110100110100011000110100110110001221211212112121121222211112112222122112222121112112211212111221221121221111111111111111111111111", "positions_angstrom": [[3.617, 1.126, 7.182], [10.046, 1.29, 11.598], [6.237, 9.179, 14.757], [9.261, 1.372, 10.184], [2.63, 7.328, 5.355], [7.998, 7.52, 11.205], [1.87, 0.371, 9.841], [6.095, 4.151, 5.592], [4.421, 4.108, 17.786], [1.507, 3.139, 5.978], [9.418, 0.23, 5.809], [1.294, 7.415, 9.667], [2.141, 4.634, 5.739], [0.182, 6.115, 5.801], [5.995, 2.943, 9.979], [10.441, 2.784, 5.646], [6.279, 2.517, 5.783], [1.749, 6.162, 6.131], [7.219, 9.412, 6.661], [8.988, 1.961, 7.732], [2.537, 9.392, 9.952], [9.071, 0.48, 12.574], [2.459, 2.173, 5.081], [8.832, 9.543, 6.762], [4.685, 2.38, 12.292], [4.701, 7.605, 11.248], [7.626, 9.036, 11.529], [5.613, 5.53, 12.705], [9.32, 8.074, 6.366], [2.61, 7.685, 8.451], [4.846, 8.746, 6.122], [6.202, 2.205, 7.382], [6.778, 5.261, 6.583], [7.523, 10.443, 12.346], [9.443, 6.507, 6.737], [0.821, 0.701, 8.67], [4.763, 9.525, 15.295], [1.699, 2.822, 7.573], [9.465, 6.393, 8.369], [7.808, 2.2, 5.331], [2.028, 7.336, 13.639], [6.87, 6.79, 10.245], [3.26, 8.761, 5.899], [10.518, 5.107, 10.479], [5.09, 1.649, 5.066], [9.194, 1.832, 6.107], [2.919, 1.584, 9.692], [5.006, 7.013, 12.828], [9.324, 9.931, 8.26], [6.686, 0.903, 11.362], [3.969, 6.852, 8.765], [2.619, 8.9, 7.376], [6.53, 4.688, 8.083], [9.579, 7.702, 10.559], [6.127, 2.418, 11.514], [3.077, 2.262, 8.209], [6.088, 8.315, 7.028], [6.265, 6.781, 6.538], [10.358, 6.482, 9.705], [0.843, 0.196, 11.189], [3.602, 1.123, 5.551], [3.972, 0.922, 17.824], [8.343, 5.433, 6.238], [1.749, 6.509, 7.739], [6.76, 10.357, 13.73], [7.285, 3.268, 12.239], [5.746, 3.326, 8.46], [9.707, 0.918, 8.733], [5.356, 7.352, 9.78], [5.972, 8.356, 8.661], [3.092, 10.142, 5.048], [4.138, 3.494, 8.309], [9.344, 0.491, 18.415], [0.762, 7.844, 21.598], [0.811, 9.595, 23.553], [7.295, 4.776, 15.106], [2.177, 9.593, 22.078], [9.453, 4.202, 18.031], [4.436, 9.672, 20.19], [7.426, 2.587, 22.097], [0.664, 7.698, 19.474], [6.014, 0.842, 21.608], [3.828, 9.59, 17.032], [4.641, 2.568, 19.75], [10.018, 4.338, 23.189], [1.367, 9.611, 19.779], [8.87, 9.591, 23.618], [8.385, 6.175, 18.309], [1.239, 7.006, 14.941], [8.537, 4.336, 21.81], [4.65, 6.057, 19.506], [7.426, 6.088, 22.096], [3.612, 9.592, 23.613], [8.872, 6.091, 23.618], [2.177, 2.592, 22.076], [7.153, 9.625, 19.943], [5.441, 8.058, 19.525], [7.287, 2.817, 19.832], [6.977, 1.051, 17.993], [7.429, 9.589, 22.092], [9.921, 2.546, 19.723], [4.444, 3.417, 15.038], [6.056, 2.587, 23.569], [6.01, 4.336, 21.61], [2.176, 6.094, 22.078], [3.292, 7.844, 21.794], [9.904, 6.108, 19.671], [8.54, 7.839, 21.805], [10.016, 7.84, 23.188], [0.485, 4.349, 19.474], [7.021, 7.605, 18.193], [6.012, 7.832, 21.61], [8.87, 2.586, 23.622], [10.018, 0.84, 23.187], [6.056, 6.085, 23.569], [3.197, 6.065, 18.043], [0.76, 4.342, 21.597], [5.516, 0.65, 19.511], [1.359, 1.532, 17.695], [9.456, 6.19, 16.344], [0.813, 2.593, 23.554], [10.7, 8.087, 16.305], [1.917, 2.552, 19.977], [4.759, 4.341, 23.19], [6.055, 9.589, 23.559], [5.531, 4.742, 16.205], [3.717, 8.018, 18.263], [3.294, 0.841, 21.792], [10.029, 9.911, 15.614], [4.759, 7.84, 23.19], [1.946, 6.128, 19.934], [8.34, 2.602, 16.479], [3.125, 2.638, 18.365], [3.29, 4.345, 21.794], [0.812, 6.091, 23.555], [7.74, 9.534, 17.845], [0.765, 0.847, 21.596], [4.76, 0.84, 23.189], [5.655, 9.565, 17.992], [1.891, 4.359, 18.024], [8.543, 0.839, 21.802], [5.82, 4.376, 19.517], [3.613, 2.592, 23.605], [3.613, 6.094, 23.61], [0.855, 0.89, 15.839], [6.031, 7.903, 13.694], [2.294, 4.138, 13.054], [9.435, 4.177, 15.856], [1.203, 6.634, 12.34], [3.568, 6.945, 13.536], [0.285, 2.622, 11.95], [3.409, 2.773, 13.697], [7.355, 9.011, 15.887], [9.509, 4.591, 13.692], [0.378, 2.83, 15.366], [0.485, 4.576, 12.389], [1.858, 8.908, 13.099], [7.272, 5.819, 20.025], [1.165, 8.534, 11.346], [8.428, 2.272, 18.342], [4.356, 6.23, 16.317], [1.411, 7.191, 17.658], [1.881, 9.585, 16.384], [7.495, 4.966, 13.192], [9.559, 8.236, 18.104], [2.454, 1.39, 14.395], [8.342, 6.559, 12.41], [6.868, 4.778, 17.741], [0.566, 0.9, 19.49]]}, "run_times": ["melt and quench of 2 cells with the learned potential PET-MAD, 64 runs (169 atoms): 3,264 to 5,570 s each on 4 vCPUs (AMD EPYC, Intel Xeon).", "r²SCAN relaxation, 126 runs (169 atoms): 157 to 1,310 s each on 16 vCPUs (AMD EPYC, Intel Xeon).", "HSE06 single point, 3 runs (169 atoms): 434 to 859 s each on 16 vCPUs (AMD EPYC, Intel Xeon)."]}